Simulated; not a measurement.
{"formula": "Hf4Al3", "space_group": "P6/mmm", "property": "phonon-limited electrical resistivity", "method": {"name": "Harmonic phonons and their coupling to the electrons by linear response in PBEsol, with spin–orbit coupling, and then the Boltzmann equation, whose result our own script scales to the converged plasma energy", "program": "dft", "known_error": "In our tests on 16 heavy metals it gave 0.6 to 1.3 times the measured resistivities, and typically 0.85 times."}, "notes": ["The mesh of phonons stands for a supercell 16 Å wide. The electrons' smearing of 0.4 eV, with which the phonons were calculated, can hide a weak charge-density wave. For the sums over the Fermi surface, the phonons and their coupling were interpolated onto a much denser mesh.", "The resistivity that is given without an axis is the inverse of the conductivity's mean over directions, the mean free path is a mean too, and the plasma energy a root mean square.", "In our tests on 19 superconductors, which were without spin–orbit coupling, λ in PBEsol missed the value inferred from experiment by a factor of 1.4 on average.", "It's in PBEsol since we don't run r²SCAN's linear response with spin–orbit coupling."], "caution": "Some of these results are doubtful; see the notes after them.", "values": {"resistivity_300K_microohm_cm": 23, "resistivity_by_axis_300K_microohm_cm": {"a": 34, "c": 14}, "resistivity_rise_300K_percent_per_K": 0.36, "resistivity_77K_microohm_cm": 3.9, "resistivity_of_8nm_wire_along_best_of_three_axes_300K_microohm_cm": 20, "current_weighted_mean_free_path_300K_nm": 9.6, "drude_lifetime_300K_fs": 17, "electronic_thermal_conductivity_by_wiedemann_franz_300K_W_per_m_K": 31, "plasma_energy_eV": 3.5, "plasma_energy_by_axis_eV": {"a": 2.8, "c": 4.6}, "root_mean_square_fermi_speed_1e6_m_per_s": 0.48, "states_of_both_spins_at_fermi_level_per_eV_per_atom": 0.38, "electron_phonon_coupling_lambda": 0.23, "transport_electron_phonon_coupling": 0.25, "phonon_energy_below_which_half_of_the_transport_coupling_lies_meV": 14, "phonon_energy_below_which_half_of_the_resistivity_at_77K_lies_meV": 13}, "structure": {"cell": {"a": 5.338, "c": 5.404}, "sites": [["Hf", "2c", "1/3", "2/3", 0], ["Hf", "2e", 0, 0, 0.2401], ["Al", "3g", 0.5, 0, 0.5]], "relaxed_in": "r²SCAN", "starting_structure": "a calculated one from the Materials Project"}, "ground_state": {"method": "r²SCAN", "program": "dft", "energy_above_hull_meV_per_atom": 0, "magnetic_order": "none"}, "notes_on_the_results": {"notes": ["The values aren't for the structure given, but for the one to which it relaxes again in PBEsol without spin–orbit coupling, where its volume is 1.8% smaller.", "In μΩ cm, the resistivity is 1207 times the transport coupling, λ_tr, over the square of the plasma energy in eV, times 0.96 for how fully 300 K excites the phonons, and times 1.00 for the rest: the current favours the states that scatter least, and the bands change within kT of the Fermi level. The rise with temperature and the value at 77 K are by Ziman's formula, which at 77 K lay 10 to 80% above the full Boltzmann equation in our tests.", "The wire is a square one along c, the best of three directions at right angles, whose walls scatter every electron diffusely. Wires in other directions may differ: in our two tests on cubic metals, they gave up to 7% more in NiAl, and about twice as much in ReO₃.", "The mean free path isn't scaled to the converged plasma energy, and its convergence with the mesh for the Fermi surface wasn't checked. With an eighth of the points on the mesh for the Fermi surface, the resistivity comes out 3% lower, and changes by up to 4% along single directions, and the wire's differs by 2%. The full mesh's density of states is within 3% of the converged one. The phonons' own mesh wasn't refined. The phonons were calculated directly at none of the wavevectors that would double the primitive cell, so an instability there could be missed."]}, "run_times": {"this_property": ["PBEsol single point, 2 runs (7 atoms): 6 s (5×5×5 k-mesh) and 12 s (900 k-points) on 4 vCPUs (AMD EPYC).", "PBEsol relaxation (7 atoms, 7×7×7 k-mesh, 6 steps): 10 s on 4 vCPUs (AMD EPYC).", "PBEsol+SOC DFPT electron–phonon coupling with its ground state, Boltzmann resistivity and Eliashberg equations (7 atoms, 6×6×6 k-mesh, 3×3×3 q-mesh, 16×16×16 fine k- and q-mesh): 28 min on 60 vCPUs (Intel Xeon).", "Together these used 28 vCPU-hours."]}}